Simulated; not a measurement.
{"formula": "Ti4PdZn5", "space_group": "P4/mmm", "property": "magnetic ground state among collinear orders", "method": {"name": "r²SCAN", "program": "dft", "known_error": "On metals with no moment on V to Ni or in an f shell in our tests, it told rightly whether a magnet has a net moment or is an antiferromagnet in 4 of 7, gave moments to 7 of 18 that have no magnetic order, and made weak magnets' moments several times too large. Its competing phases and elements may have used any of our builds. Put on one zero, their energies agreed within 0.13 meV per atom in nine of ten, but about one magnetic run in fifty ended in another state."}, "notes": ["The moments are spins alone, and a site's is that within a sphere whose radius is about 0.4 of its atom's shortest bond.", "A label such as Ti1 counts that element's sites, in the structure's order.", "r²SCAN can give a metal moments that are too large, or that the real one lacks, and can choose the wrong order."], "caution": "Some of these results are doubtful; see the notes after them.", "values": {"magnetic_order": "antiferromagnetic", "kind_of_order_is_decided_in_this_method": true, "net_moment_μB_per_formula_unit": 0.0, "site_moments_μB": {"Ti1": [0.72, -0.72], "Ti2": [0.26, -0.26]}, "list_of_orders": [{"order": "the ground state's order (spins opposed in none of the Ti1–Ti1 pairs at 3.10 Å, none of the Ti2–Ti2 pairs at 3.10 Å, all at 3.14 Å, all of the Ti1–Ti2 pairs at 3.20 Å, all of the Ti1–Ti1 pairs at 6.16 Å and none at 6.20 Å)", "energy_meV_per_magnetic_atom": -11.0}, {"order": "spins opposed in none of the Ti1–Ti1 pairs at 3.10 Å, all at 6.16 Å and none at 6.20 Å (0.7 μB on only half of the Ti)", "energy_meV_per_magnetic_atom": -9.2}, {"order": "spins opposed in none of the Ti1–Ti1 pairs at 3.10 Å, none of the Ti2–Ti2 pairs at 3.10 Å, all at 3.14 Å, all of the Ti1–Ti2 pairs at 3.20 Å, none of the Ti1–Ti1 pairs at 6.16 Å and none at 6.20 Å", "energy_meV_per_magnetic_atom": -1.5}, {"order": "parallel spins", "energy_meV_per_magnetic_atom": 0}]}, "structure": {"cell": {"a": 3.099, "c": 15.695}, "sites": [["Ti", "2g", 0, 0, 0.1961], ["Ti", "2g", 0, 0, 0.3998], ["Pd", "1a", 0, 0, 0], ["Zn", "1d", 0.5, 0.5, 0.5], ["Zn", "2h", 0.5, 0.5, 0.0906], ["Zn", "2h", 0.5, 0.5, 0.3]], "relaxed_in": "r²SCAN", "starting_structure": "a calculated one from the Alexandria database"}, "ground_state": {"method": "r²SCAN", "program": "dft", "energy_above_hull_meV_per_atom": 63}, "notes_on_the_results": {"notes": ["By their coarse meshes of k-points, the list's energies can be several meV off.", "Started from a learned potential's guess instead, DFT relaxes the crystal into another form, with space group P4/mmm and 15.14 Å³ per atom, which is 19 meV per atom lower, and which the energy above the hull doesn't count. That form is antiferromagnetic, with moments of up to 0.80 μB within atomic spheres.", "Spins are parallel out to 4.38 Å, and opposed in all of the Ti1–Ti1 pairs at 6.16 Å and in none at 6.20 Å. That leaves out the Ti atoms with smaller moments. The spins form alternating (001) layers, 6.2 to 9.5 Å apart.", "This is the lowest state found from 13 collinear starts. The list's distances and energies, per magnetic atom, are from rougher runs with fewer k-points, on the structure relaxed from parallel spins. With the full k-points, and relaxed only where that promised a gain, this state lies 10.6 meV per magnetic atom below parallel spins. Relaxing this order promised next to no gain, so its structure is the one to which the parallel start relaxed. The list leaves out further states, from +6.5 up. The atoms that count as magnetic here are half of the Ti."]}}